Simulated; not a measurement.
{"fragment": "SiIN(C(CH3)(NCH3))(CH3)", "formula": "SiC4H9N2I", "face": "CoSi₂(110)", "about": "Part of a network of reactions for the thermal atomic layer deposition of CoSi2 on itself. The slab was cut from the crystal at rev-vdW-DF2's lattice (a = 5.349 Å), and is 7.6 Å thick, with its lowest 60% of atoms held and Co and Si outermost. In rev-vdW-DF2 its surface energy is 16% above that of the lowest face that was tried, (111), at chemical potentials midway between those of the film's equilibria with its two neighbouring solids. In rev-vdW-DF2's tests of this slab with Cl, CO and an adatom, a finer k-mesh than the energies' moved an energy of adsorption by up to 0.03 eV (1.8%), a wider cell (where the site was the same) by 0.02 eV (1.3%), and more held layers by 0.03 eV (1.8%), where the percentages are of those energies' mean size.", "method": "Plane-wave PAW DFT. rev-vdW-DF2 made the structures and vibrations, from starts that learned potentials proposed, and r²SCAN+rVV10, optB88-vdW and RPBE are single points on those structures. optB88-vdW is close kin to rev-vdW-DF2, so their agreement shows little, and RPBE has no dispersion, so it binds large fragments too weakly. A star marks what is adsorbed. Each fragment is alone in its cell on a clean face, where a film that grows is crowded and rough. Energies are electronic, with no zero-point energy unless they say so. The slab is Co30Si60, with its lowest 54 atoms held, in a cell of 1.21 nm² by 25 Å, with a dipole correction. Its k-mesh is 2×2 shifted for structures and 3×3 shifted for energies, which are extrapolated from a Gaussian smearing of 0.2 eV. Each energy had a search for lower electronic states. rev-vdW-DF2's also tested for a magnet, and the other methods have spin only where it found one. Free molecules and solids were relaxed in rev-vdW-DF2 too, in cells and meshes of their own, and each method has one cutoff for them and the slab. Atoms count as bonded within 1.22 times the sum of their covalent radii plus 0.1 Å, and hollows of different stacking aren't told apart. Wavenumbers are with the slab held still, so by the reduced mass the stretch of a bond to one of its atoms is too low, by up to about half where that atom is much the lighter.", "search": "The learned potential PET-MAD relaxed 112 starts, which were made by docking it at random sites. It then tried 96 changes to the lowest. Another learned potential relaxed 144 more starts. DFT relaxed 5 of the proposed structures.", "known_errors": ["Against 9 binding energies of H, O and small molecules on Ru, Rh and Ir, derived from measurements, the mean absolute error was 0.33 eV (29% of the mean size) in rev-vdW-DF2, 0.49 (43%) in r²SCAN+rVV10, 0.33 (29%) in optB88-vdW and 0.29 (25%) in RPBE. In rev-vdW-DF2, all of them were too strong. RPBE's error is mostly that of NH₃ and two alkanes, which it binds too weakly or not at all. In rev-vdW-DF2, 7 differences between them of over 0.2 eV (0.61 on average) were 25% off, and 100% had the right sign. So rev-vdW-DF2 missed our pass mark (0.2 eV and 25%, with differences under 50% off and 85% right in sign). Trends between faces are barely tested. No measured case had a halogen, a precursor or a large ligand, or was on Mo or a compound.", "A random 75 early fragments were searched again, about three times as hard and from another seed. In rev-vdW-DF2 that found a state over 0.1 eV lower (3% of a mean formation energy) in 6 of them, by at most 0.8 eV. The larger ones among them had had about 50 to 65 starts on PET-MAD, where later ones have 112."], "first_starts_that_became_something_else_on_PET-MAD": {"SiN(C(CH3)(NCH3))(CH3)* + I*": 16, "[CH3][N]1[C]2([CH3])[N]([CH3])[Si]12[I]*": 7, "Me-amd* + SiI*": 3, "cyclo[C(CH3)(NCH3)N(CH3)SiI]*": 3, "others": 5}, "formation_energy_eV": {"reaction": "4 CH4(g) + 2 NH3(g) + SiH4(g) + HI(g) → SiIN(C(CH3)(NCH3))(CH3)* + 9 H2(g)", "rev-vdW-DF2": 1.46, "r²SCAN+rVV10": 1.82, "optB88-vdW": 1.31, "RPBE": 4.26, "range": "2.95 eV, 133% of their mean size (0.51 eV without RPBE)", "signs": "agree"}, "in_rev-vdW-DF2": {"bonded": "N to 1 Si; C to 1 Si; Si to 1 Co and 1 Si", "bonds_to_the_slab_Å": {"N5–Si(s)": [1.76], "C6–Si(s)": [2.02], "Si16–Co(s)": [2.16], "Si16–Si(s)": [2.52]}, "own_bonds_Å": {"C1–N5": 1.46, "N5–C6": 1.46, "C6–C7": 1.53, "C6–N11": 1.49, "N11–C12": 1.46, "N11–Si16": 1.71, "Si16–I17": 2.5}, "bader_charge_e": -1.03, "bader_charges_e": {"C1": 0.32, "N5": -1.4, "C6": 0.1, "C7": 0.01, "N11": -1.44, "C12": 0.34, "Si16": 1.41, "I17": -0.48}, "work_function_eV": {"clean": 5.09, "with_it": 4.51}, "d_band_centre_of_the_bonded_atoms_when_clean_eV": -1.17, "largest_move_of_a_slab_atom_Å": 0.36, "poses_and_their_eV_above_it_on_the_structures_mesh": [["N to 1 Si; C to 1 Si; Si to 1 Co and 1 Si", 0.0], ["N to 1 Si; Si to 1 Co and 1 Si", 0.04], ["N to 1 Si; C to 1 Si; Si to 1 Co and 1 Si", 0.06], ["N to 1 Si; C to 1 Si; Si to 1 Co and 1 Si", 0.14], ["N to 1 Co and 1 Si; C to 1 Co; Si to 1 Co and 1 Si", 0.5]], "structure_Å": "C1 0.00 0.00 2.65; H2 0.04 1.10 2.74; H3 0.18 -0.44 3.64; H4 -1.03 -0.27 2.34; N5 0.94 -0.50 1.65; C6 2.37 -0.43 1.92; C7 2.75 0.75 2.82; H8 2.38 0.61 3.85; H9 2.35 1.70 2.43; H10 3.85 0.84 2.87; N11 2.88 -1.68 2.54; C12 2.08 -2.29 3.60; H13 1.09 -2.57 3.22; H14 2.58 -3.21 3.95; H15 1.97 -1.62 4.47; Si16 4.35 -2.25 1.90; I17 5.51 -3.64 3.61; Si(s) 0.43 -0.95 0.03; Si(s) 3.21 -0.18 0.10; Co(s) 5.09 -1.55 -0.01; Si(s) 4.36 -3.84 -0.05"}, "run_times": ["a search for a fragment's poses with the learned potential PET-MAD (107 atoms): 880 s on 16 vCPUs (AMD EPYC).", "relaxations with a learned potential, and not DFT (107 atoms): 36 s on one shared H100.", "rev-vdW-DF2 relaxation of a slab, 6 runs (90 to 107 atoms): 25 to 395 s each on 16 vCPUs (AMD EPYC, Intel Xeon).", "rev-vdW-DF2 single point on a slab, with a search for lower electronic states, 4 runs (90 to 107 atoms): 59 to 470 s each on 16 vCPUs (AMD EPYC, Intel Xeon).", "r²SCAN+rVV10 single point on a slab, with a search for lower electronic states, 2 runs (90 to 107 atoms): 132 to 207 s each on 16 vCPUs (AMD EPYC).", "optB88-vdW single point on a slab, with a search for lower electronic states, 2 runs (90 to 107 atoms): 43 to 154 s each on 16 vCPUs (AMD EPYC, Intel Xeon).", "RPBE single point on a slab, with a search for lower electronic states, 2 runs (90 to 107 atoms): 38 to 53 s each on 16 vCPUs (AMD EPYC).", "rev-vdW-DF2 force constants of an adsorbate by finite differences in the DFT code, 3 runs (107 atoms): 869 to 1,444 s each on 16 vCPUs (Intel Xeon)."]}